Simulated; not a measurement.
{"formula": "ScCoRuIn", "space_group": "F-43m", "property": "magnetocrystalline anisotropy and orbital moments", "method": {"name": "r²SCAN with spin–orbit coupling, in the projected form, by second variation, summed by tetrahedra", "program": "dft", "known_error": "On 20 ferromagnetic metals in our tests, given their measured structures and orders, it had the measured easy direction for 16 and the anisotropy constant within a factor of two for 10, but another order can reverse its sign. r²SCAN has no unique form for spins that can tilt. On 60 random magnets with small cells, in the DFT code but with smearing, older PAW data and coarser k-meshes, the spin–orbit part in its multicollinear form, which we trust less, differed from the projected form's by a median of 21%, and had the other sign for 6. In the projected form, second variation came within 10% of self-consistent runs for 56 of the 58 of those that had both."}, "notes": ["In the calculated order, spins are opposed in half of the Co–Co pairs at 4.49 Å and in all at 6.35 Å. The real crystal's pattern can be another.", "The anisotropy is for 0 K, and includes the dipolar energy. We haven't tested the orbital moments against measurements.", "The remaining notes are on the crystal's structure and ground state.", "r²SCAN puts the magnetic metals Cr, Fe and Co too low in energy beside many of their compounds, so one that has been made can seem unstable, most of all where that element is among its competing phases.", "r²SCAN can give a metal moments that are too large, or that the real one lacks, and can choose the wrong order."], "caution": "The crystal's structure or ground state is in some doubt; see the notes after the results.", "structure": {"cell": {"a": 6.352}, "sites": [["Sc", "4a", 0, 0, 0], ["Co", "4c", 0.25, 0.25, 0.25], ["Ru", "4d", 0.75, 0.75, 0.75], ["In", "4b", 0.5, 0.5, 0.5]], "relaxed_in": "r²SCAN", "starting_structure": "a calculated one from the Open Quantum Materials Database"}, "values": {"anisotropy_constant_MJ_per_m3": 0.63, "anisotropy_energy_meV_per_magnetic_atom": 0.25, "easy_axis": "[1 −1 1]", "direction_is_clear_of_the_k_point_error": true, "orbital_moments_μB": {"spins along [1 −1 1]": {"Sc": -0.006, "Co": 0.062, "Ru": 0.011}, "spins along [110]": {"Sc": -0.005, "Co": 0.061, "Ru": 0.003}}}, "ground_state": {"method": "r²SCAN", "program": "dft", "energy_above_hull_meV_per_atom": 119, "magnetic_order": "antiferromagnetic"}, "notes_on_the_results": {"notes": ["Spin–orbit coupling is added to the collinear state by second variation. In r²SCAN the spin moments within atomic spheres are Sc ±0.09, Co ±1.42, Ru ±0.06 μB.", "The easy axis is [1 −1 1]. Spins at right angles to it, along [110], cost 0.250 meV per magnetic atom more, so K = 0.63 MJ/m³, to within about 0.05 from the k-points and how they are summed. The order has less symmetry than the crystal, and this is for the domain whose spins are reversed by the shortest step along [101] and kept by that along [011].", "In meV per magnetic atom, the energy along [110] less that along [1 −1 1] is made of +0.217 from spin–orbit coupling in second variation with smearing, +0.036 from removing the smearing and −0.003 from the dipolar fields between the atoms (without a sample's shape). Half the change in each element's spin–orbit energy is Sc −0.012, Co +0.042, Ru +0.156, In +0.020. That splits what two elements cause together equally between them, and would add up to the first part if second order were exact.", "Orbital moments are means over a site's atoms, projected on orthogonalised (Löwdin) atomic orbitals, in second variation, and positive where parallel to the atom's spin.", "The dipolar part is summed over the spin density of the run without spin–orbit coupling. It leaves out each atom's field on itself, taking an atom to be all the points that lie nearest to it.", "In its projected form, r²SCAN sees the spin density only along the direction that is being tested, so a tilt of the spins away from that direction has no exchange field.", "The finest k-mesh has 3,136 points. The directions' energies are summed on it by tetrahedra, which have no smearing but converge more slowly with the k-mesh. The density, the spin and orbital moments and the elements' shares have a Gaussian smearing of 0.1 eV. The PAW data and the cutoff, of 561 eV, are the defaults of the DFT code.", "The remaining notes are on the crystal's structure and ground state.", "In its magnetic order, a distortion strains the crystal by up to 0.2%, which is averaged out in the structure that is given."]}, "run_times": {"this_property": ["r²SCAN single point (8 atoms, 392 k-points, spin-polarised): 29 s on 4 vCPUs (Intel Xeon).", "NumPy and SciPy, dipolar sum over the spin density: 3 s on 4 vCPUs (Intel Xeon).", "r²SCAN single point with force-theorem magnetic anisotropy, continued from the converged state, 2 runs (8 atoms, 392 k-points, spin-polarised): 83 s and 4.7 min (3,136-point k-mesh for the non-self-consistent bands) on 4 vCPUs (Intel Xeon).", "Together these used 27 vCPU-minutes."]}}